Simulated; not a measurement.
{"formula": "FeP2", "space_group": "Pnnm", "property": "point defect", "of": {"defect": "P vacancy"}, "method": {"name": "DD-RSH-CAM supercell at one k-point, with the atoms held where r²SCAN left them after a search in PBEsol, and corrected for its size", "program": "VASP 6.6.1, with our DFT code for the band gap and the permittivities, and pydefect 0.10.1 for the correction"}, "notes": ["Charges from +3 to −1 were calculated, in a supercell of 72 atoms whose images lie 9.9 Å apart. There, at one mean-value k-point, away from Γ, VASP relaxed 14 defect structures with PBEsol, and then, with r²SCAN, the best at each charge that the defect held. A relaxation stops, often at its first step in the second functional, once it is predicted to gain under 4 meV more in the first or 8 meV in the second, and that gain is counted. One that runs out of steps may have up to 50 meV left. The size correction (after Kumagai and Oba) uses a static permittivity of 27 to 37 by axis.", "Each charge's spin was chosen at a k-point that splits degenerate levels, and in PBEsol unless another came close there, so a higher one may be the true one."], "caution": "Some of these results are doubtful; see the notes after them.", "structure": {"cell": {"a": 4.928, "b": 5.633, "c": 2.718}, "sites": [["Fe", "2a", 0, 0, 0], ["P", "4g", 0.1713, 0.3692, 0]], "relaxed_in": "r²SCAN", "starting_structure": "a calculated one from the Materials Project"}, "values": {"host_band_gap_eV": 1.64}, "ground_state": {"method": "r²SCAN", "program": "our DFT code", "energy_above_hull_meV_per_atom": 0, "magnetic_order": "none"}, "notes_on_the_results": {"notes": ["VASP then ran DD-RSH-CAM on five of the defect's structures and on the perfect cell, with the atoms held. Those are the states that were stable in r²SCAN or might become so, and the hybrid hasn't tested any other charge. The valence-band top is the perfect cell's highest level, moved by r²SCAN's step from its k-point to the true top, and the gap of 1.6 eV is DD-RSH-CAM's by our DFT code. DD-RSH-CAM's share of exact exchange falls from 100% at short range to 5% at long range, which is the inverse of the crystal's electronic permittivity, and is half way between at 0.3 Å. Where a band edge is made of d levels whose shell isn't full, DD-RSH-CAM's gap can be far too wide: by 1 to 3 eV in the monoxides from MnO to NiO (Liu et al., 2020, J. Phys.: Condens. Matter 32, 015502). In our tests it is 0.7 eV too wide in TiO₂, whose shell is empty, and in LiCoO₂, whose cobalt has no moment, it is 6.5 eV where HSE06 gives 4.2.", "As the Fermi level rises through the gap, the defect's charge seems to go from +3 to +2, then +1, then 0. (+3/+2) isn't settled: at a charge of +2, a further electron may well be held like the one before it, but this method can't show by how much. (+2/+1) isn't settled: at a charge of +2, a further electron may well be held like the one before it, but this method can't show by how much. (+1/0) isn't settled: at a charge of +1, a further electron may well be held like the one before it, but this method can't show by how much. It isn't known whether the defect can turn negative.", "Counting from the valence-band top, the study from r²SCAN's energies, in HSE06's gap of 1.6 eV, has (+3/+2) at 0.30 eV; (+2/+1) at 0.65 eV; (+1/0) at 0.88 eV; (0/−1) at 1.02 eV. That puts (+3/+2) 1.27 eV, (+2/+1) 0.92 eV, (+1/0) 0.69 eV and (0/−1) 0.55 eV below HSE06's conduction-band bottom.", "At a charge of +3, with four unpaired electrons, its 3 nearest Fe (at first 2.24 Å away) move about 0.15 Å outwards, and its 3 nearest P (at first 2.24 to 2.72 Å away) move by up to 0.3 Å outwards and 0.1 Å inwards.", "At a charge of +3, DD-RSH-CAM leaves a force of 2.2 eV/Å, net of any in the perfect cell, on an atom, so that state might gain up to some tenths of an eV by relaxing.", "At a charge of +3 the host's own atoms have taken moments in the hybrid, which the runs without spin lack. That can make it far too stable, so these levels and energies can't be trusted.", "These further numbers aren't settled. By DD-RSH-CAM's own states, at +3, +2, +1, 0 and −1, the metastable (+2/+1) lies 0.61 eV above the valence-band top, (+1/0) lies 0.21 eV inside the conduction band and (+3/+2) lies 1.08 eV inside the conduction band.", "The remaining notes are on the crystal's structure and ground state.", "At its size, the gap in r²SCAN is typically 20 to 40% too narrow, by our tests, and can be under half the real one."], "on_the_method": {"known_error": "This sort of defect wasn't checked systematically, but donors' levels deeper than 0.1 eV were 0.4 eV from measured ones on average, and anion vacancies' 0.2 eV."}}, "run_times": {"this_property": ["Our DFT code, r²SCAN DFPT permittivity and Born charges with their ground state (6 atoms, 320 k-points, further k-points of its own for the field's response): 16 s on 16 vCPUs (AMD EPYC).", "Our DFT code, RPA@r²SCAN dielectric matrix at one q-point with its ground state (6 atoms, 8 k-points, 677 empty bands, 150 eV screening cutoff): 9 s on 4 vCPUs (AMD EPYC).", "Our DFT code, DD-RSH-CAM single point (6 atoms, 250 k-points): 29 s on 16 vCPUs (AMD EPYC).", "Our DFT code, DD-RSH-CAM's screened stand-in single point with band energies, 2 runs (6 atoms, 250 k-points): 42 s (bands at 1 k-point) and 67 s (bands at 5 k-points) on 16 vCPUs (AMD EPYC).", "Our DFT code, r²SCAN single point (6 atoms, 108 k-points): 5 s on 4 vCPUs (AMD EPYC).", "Our DFT code, HSE06 single point with band energies (6 atoms, 250 k-points, bands at 5 k-points): 66 s on 16 vCPUs (AMD EPYC).", "Our DFT code, r²SCAN single point with band energies (6 atoms, 270 k-points, bands at 4 k-points): 5 s on 4 vCPUs (AMD EPYC).", "Our DFT code, r²SCAN DFPT Γ-point phonons, permittivity and Born charges with their ground state (6 atoms, 320 k-points, further k-points of its own for the field's response): 24 s on 16 vCPUs (AMD EPYC).", "pydefect, finite-size charge corrections, 20 runs: 2 to 3 s each on 4 vCPUs (AMD EPYC), summing to 47 s.", "Its runs, timed or not, include those on the perfect crystal, and the semilocal search for the defect's structures."]}}